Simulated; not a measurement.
{"formula": "IrSbTe", "space_group": "P2_13", "property": "electric field gradients and quadrupole couplings", "method": {"name": "r²SCAN", "program": "dft", "known_error": "These runs use's own PAW data, which differ from the ground state's."}, "notes": ["The gradients are for atoms at rest. Vzz is the tensor's principal value of largest size. A coupling is the size of eQVzz/h, for the isotope's tabulated quadrupole moment Q (Stone, IAEA, INDC(NDS)-0833, 2021).", "Spin–orbit coupling is left out, which can move the gradients at and beside Ir, Sb and Te. In our tests it moved some heavy elements' by next to nothing, and Bi's in Bi₂Se₃ by over half."], "caution": "The crystal's structure or ground state is in some doubt; see the notes after the results.", "structure": {"cell": {"a": 6.448}, "sites": [["Ir", "4a", 0.0021, 0.0021, 0.0021], ["Sb", "4a", 0.6268, 0.6268, 0.6268], ["Te", "4a", 0.375, 0.375, 0.375]], "relaxed_in": "r²SCAN", "starting_structure": "a calculated one from the Materials Project"}, "values": {"sites": {"Ir": {"Vzz_1e21_V_per_m2": -9.13, "asymmetry": 0.0, "Vzz_axis": "along ⟨111⟩", "isotope": "191Ir", "quadrupole_coupling_size_MHz": 180, "highest_NQR_line_MHz": 90.1}, "Sb": {"Vzz_1e21_V_per_m2": 32.5, "asymmetry": 0.0, "isotope": "121Sb", "quadrupole_coupling_size_MHz": 427, "highest_NQR_line_MHz": 128}, "Te": {"Vzz_1e21_V_per_m2": 6.87, "asymmetry": 0.0}}}, "ground_state": {"method": "r²SCAN", "program": "dft", "energy_above_hull_meV_per_atom": 0, "magnetic_order": "none"}, "notes_on_the_results": {"notes": ["Among the atoms of Ir, Vzz lies along 4 different directions.", "By Löwdin's projections in the DFT code, Ir's d orbitals hold 8.17 electrons, and dxy + dx²−y² − (dxz + dyz)/2 − dz² is −0.14, with z along the axis of Vzz. These counts move charge from anions to cations, so they compare only between sites with like neighbours, and to about 0.03 electron. A positive imbalance makes Vzz more positive, but uneven p orbitals, which aren't counted, often outweigh it.", "The gradient at Ir is less sure than the known error says.", "The remaining notes are on the crystal's structure and ground state.", "Without spin–orbit coupling, a narrow gap in r²SCAN of a compound of Sb, Te, Hg or Tl can be too wide as well as too narrow."]}, "run_times": {"this_property": ["r²SCAN single point with electric field gradients (12 atoms, 128 k-points): 43 s on 4 vCPUs (Intel Xeon).", "r²SCAN single point (12 atoms, 128 k-points): 14 s on 4 vCPUs (AMD EPYC).", "Together these used 3.8 vCPU-minutes."]}}